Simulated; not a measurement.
{"formula": "Li2Sc(HPO4)(PO4)", "space_group": "P2_1", "property": "band gap", "method": {"name": "HSE06, without phonons or spin–orbit coupling, but for the values that name the coupling", "program": "dft"}, "notes": ["Coordinates of k are in the reciprocal axes of the conventional cell."], "values": {"band_gap_eV": 6.96, "gap_type": "indirect", "valence_top_at": "zone-boundary point k = (0, 0.5, 0)", "conduction_bottom_at": "zone-boundary point k = (0.5, 0, −0.5)", "least_direct_gap_eV": 7.01, "least_direct_gap_at": "zone-boundary point k = (0.5, 0, −0.5)", "band_gap_with_spin_orbit_eV": 6.96}, "structure": {"cell": {"a": 4.855, "b": 8.186, "c": 7.674, "beta": 104.04}, "sites": [["Li", "2a", 0.1281, 0, 0.0918], ["Li", "2a", 0.3549, 0.7334, 0.4133], ["Sc", "2a", 0.2468, 0.3673, 0.2539], ["H", "2a", 0.2802, 0.3485, 0.762], ["P", "2a", 0.1145, 0.0173, 0.4758], ["P", "2a", 0.3894, 0.7108, 0.0182], ["O", "2a", 0.0021, 0.4262, 0.7013], ["O", "2a", 0.1102, 0.5434, 0.4158], ["O", "2a", 0.1531, 0.8245, 0.9187], ["O", "2a", 0.2369, 0.1826, 0.4352], ["O", "2a", 0.2639, 0.5497, 0.0632], ["O", "2a", 0.3555, 0.9113, 0.5887], ["O", "2a", 0.3843, 0.1875, 0.0867], ["O", "2a", 0.4816, 0.2961, 0.7953]], "relaxed_in": "r²SCAN", "starting_structure": "a calculated one from the Materials Project"}, "ground_state": {"method": "r²SCAN", "program": "dft", "energy_above_hull_meV_per_atom": 0, "band_gap_eV": 5.45, "magnetic_order": "none"}, "notes_on_the_results": {"notes": ["Spin–orbit coupling doesn't change the gap in r²SCAN on this structure, and so is taken not to change HSE06's."], "on_the_method": {"known_error": "In our tests on 19 crystals other than halides to which it gave over 6 eV, HSE06 missed the measured gap, mostly an edge of absorption, by 0.65 eV on average, and was usually too narrow."}}, "run_times": {"this_property": ["HSE06 single point with band energies (28 atoms, 20 k-points, bands at 8 k-points): 35 s on 16 vCPUs (AMD EPYC).", "r²SCAN+SOC single point with band energies (28 atoms, 45 k-points, with a search for the band edges over many further k-points): 63 s on 16 vCPUs (AMD EPYC).", "Together these used 26 vCPU-minutes.", "Of these, the runs added for a study of the band edges with spin–orbit coupling (methods run: r²SCAN+SOC) used 17 vCPU-minutes.", "A calculation may also rest on runs that weren't added for it."]}}